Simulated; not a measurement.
{"formula": "Sc3NiZn8", "space_group": "R3m", "property": "Bader charges", "method": {"name": "r²SCAN, with Bader's analysis of the density", "program": "our DFT code", "known_error": "In our tests on over 100 crystals, our DFT code's and VASP's mean charges of an element differed by 0.01 e in the median, and by about 0.3 e at most, in perchlorates, where our DFT code's match a calculation with all the electrons."}, "notes": ["Sites are numbered by element in the order of the structure's list, and are given only where an element's atoms differ by 0.05 e or more.", "A Bader charge is not an oxidation state: in a salt it's usually smaller, and in an alloy it also counts how the atoms share the space.", "Our own script averages the atoms' charges, and gives any maximum of the density on a bond between two like atoms of a non-metal or metalloid to those atoms.", "Electrons between the atoms, as in an electride, count as an atom's unless the density has a maximum there."], "structure": {"cell": {"a": 5.068, "c": 25.181}, "sites": [["Sc", "3a", 0, 0, 0], ["Sc", "3a", 0, 0, 0.1257], ["Sc", "3a", 0, 0, 0.5121], ["Ni", "3a", 0, 0, 0.6208], ["Zn", "3a", 0, 0, 0.3152], ["Zn", "3a", 0, 0, 0.8166], ["Zn", "9b", 0.1664, 0.8336, 0.9008], ["Zn", "9b", 0.1675, 0.8325, 0.3976]], "relaxed_in": "r²SCAN", "starting_structure": "a calculated one from the Alexandria database"}, "values": {"mean_charges_e": {"Sc": 1.48, "Ni": -0.41, "Zn": -0.5}, "charges_of_unlike_sites_e": {"Sc1": 1.52, "Sc2": 1.44, "Sc3": 1.46, "Zn1": -0.26, "Zn2": -0.82, "Zn3": -0.42, "Zn4": -0.56}, "mean_basin_volumes_Å3": {"Sc": 12.0, "Ni": 17.2, "Zn": 16.7}}, "ground_state": {"method": "r²SCAN", "program": "our DFT code", "energy_above_hull_meV_per_atom": 69, "magnetic_order": "none"}, "run_times": {"this_property": ["Our DFT code, r²SCAN single point with Bader charges (12 atoms, 500 k-points): 54 s on 4 vCPUs (AMD EPYC)."]}}